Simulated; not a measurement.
{"formula": "K", "space_group": "Im-3m", "property": "relaxed structure and ground state", "method": {"name": "PBE", "program": "dft", "in_general": "The crystal is relaxed with density functional theory in a plane-wave PAW code, using PBE, a GGA functional, with spin. DFT starts from a learned potential's guess (PET-MAD or PET-OMat) where that lies near the starting structure, and from the starting structure too where the guess goes far. A few collinear magnetic orders are tried wherever a moment survives, and the relaxation keeps the starting symmetry unless such an order lowers it. All this is at 0 K, for perfectly ordered crystals, without zero-point energy, spin–orbit coupling, a Hubbard U or long-range dispersion forces."}, "values": {"volume_Å3_per_atom": 73.68, "density_g_per_cm3": 0.88, "formation_energy_eV_per_atom": 0.0, "band_gap_eV": 0.0, "magnetic_order": "none"}, "structure": {"cell": {"a": 5.282}, "sites": [["K", "2a", 0, 0, 0]], "relaxed_in": "PBE", "starting_structure": "a measured one from the Crystallography Open Database", "before_relaxation": {"space_group": "Im-3m", "cell": {"a": 5.247}, "sites": [["K", "2a", 0, 0, 0]]}}, "measured": ["Measured at 78 K: a = 5.247 Å (Barrett, Acta Crystallographica, 1956; COD 9011007). The relaxed volume is 2.0% larger."], "notes_on_the_results": {"notes": ["Relaxed K: space group Im-3m, 1 atom in the primitive cell, 73.68 Å³ per atom, 0.88 g/cm³", "Neighbours: K has 8 K at 4.57 Å [cube].", "Formation energy: 0.000 eV per atom, from bcc K (space group Im-3m).", "Magnetism: no moments survive from a start with parallel spins. The first, coarse run had moments, which died in the relaxation.", "Band gap (PBE): none, so it is a metal. The density of states at the Fermi level, averaged over about 0.1 eV, is 0.76 per eV per atom."]}, "run_times": {"this_calculation": ["PBE single point (1 atom, 5×5×5 k-mesh, spin-polarised): 2 s on 4 vCPUs (AMD EPYC).", "PBE relaxation, 3 runs (1 atom): from 3 s (15×15×15 k-mesh, 2 steps) to 6 s (11×11×11 k-mesh, spin-polarised, 4 steps) on 4 vCPUs (AMD EPYC), summing to 13 s.", "PBE single point with band energies (1 atom, 9×9×9 k-mesh, bands at 107 k-points): 3 s on 4 vCPUs (AMD EPYC).", "Together these used 72 vCPU-seconds."]}}